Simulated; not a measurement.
{"formula": "MgTaRhIr", "space_group": "F-43m", "property": "optical response and colour of a metal", "method": {"name": "r²SCAN", "program": "dft", "known_error": "In our tests on 21 metals, its reflectance near 633 nm missed the measured one by 4 percentage points in the median, but by 19 to 28 in copper, TiN and AuAl₂, and in an earlier test by 38 in VN."}, "notes": ["The spectrum is that of independent particles, without local fields or spin–orbit coupling. The free electrons' damping isn't calculated, but taken as 0.1 eV. The transitions between bands are smeared by 0.1 eV, and their lifetimes, which would smooth peaks and dips, are left out.", "A reflectance is a flat surface's at normal incidence, and the colour is that of its mirror reflection in daylight. They and ε are means over polarisations. The film is free-standing and has that mean ε, and the sunlight is AM1.5G. The sphere is far smaller than the wavelength, and a value for a range is a mean over photon energy. The dip is the lowest clear local minimum from 390 to 750 nm, and its place is only rough.", "The lowest plasmon is taken as the first energy at which ε₁ rises through zero with an ε₂ under 2, or under 5 if that zero is sharp. The strongest peak of energy loss can lie far higher. Over 8 eV ε₁ often grazes zero, so the plasmon can be many eV wide, and another zero could have counted. Its energy hasn't been tested against measurement."], "values": {"unscreened_plasma_energy_of_free_electrons_eV": 4.51, "lowest_plasmon_eV": 16.69, "interband_onset_eV": null, "reflectance_percent": {"450 nm": 41, "550 nm": 43, "633 nm": 49, "650 nm": 49}, "permittivity_at_633_nm": {"ε1": 5.8, "ε2": 19}, "dip_in_reflectance": {"wavelength_nm": 510, "reflectance_percent": 39}, "interband_ε2": {"0.5 eV": 46, "0.75 eV": 49, "1 eV": 20, "1.25 eV": 12, "1.5 eV": 15, "2 eV": 19, "3 eV": 17, "5 eV": 13}, "colour_CIELAB": {"L*": 72, "a*": 6, "b*": 3, "C*": 7}, "sunlight_absorbed_by_an_opaque_piece_percent": 48, "daylight_through_a_10_nm_film_percent": 30, "absorption_of_a_small_sphere_in_water_um2_per_um3": {"400 to 700 nm": 11, "700 to 1350 nm": 7.0}, "mean_interband_ε2_from_800_to_2500_nm": 27}, "structure": {"cell": {"a": 6.263}, "sites": [["Mg", "4a", 0, 0, 0], ["Ta", "4b", 0.5, 0.5, 0.5], ["Rh", "4c", 0.25, 0.25, 0.25], ["Ir", "4d", 0.75, 0.75, 0.75]], "relaxed_in": "r²SCAN", "starting_structure": "a calculated one from the Alexandria database"}, "ground_state": {"method": "r²SCAN", "program": "dft", "energy_above_hull_meV_per_atom": 26, "magnetic_order": "none"}, "notes_on_the_results": {"notes": ["The mean ε₁ first rises through zero at 1.29 eV, but with an ε₂ of 13 that is too damped to count as a plasmon. The lowest zero that is sharp, or has little loss, is the plasmon at 16.69 eV.", "Up to 8 eV, the mean ε₂ of the transitions between bands has local peaks of 19 at 1.9 eV and 24 at 3.3 eV. It is already over 1 at 0.3 eV, the lowest energy that is looked at, so no onset is given. A clear window, in which it stays under 1 just above the plasmon, is looked for only where the plasmon lies under 5 eV.", "Between 0.5 and 5 eV, a small sphere of it in water absorbs with its most prominent peak at 2.29 eV, where its cross-section for each volume is 14 μm² per μm³ and ε is 4.4 + 13i. By 5 eV that cross-section has risen further, to 41. The sphere's plasmon needs ε₁ near −3.5 and a small ε₂."]}, "run_times": {"this_property": ["r²SCAN single point with independent-particle optics (4 atoms, 1,024 k-points, 66 bands, k·p interpolation between the k-points): 38 s on 4 vCPUs (Intel Xeon)."]}}